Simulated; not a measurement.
{"formula": "Sr4Fe4O11", "space_group": "Cmmm", "property": "magnetic ordering temperature, exchange couplings and magnons", "method": {"name": "r²SCAN linear response, with a classical Monte Carlo", "program": "The DFT code and UppASD 6.0.2"}, "notes": ["These values belong to the calculated collinear order, which may well not be the real one, and another order would have others.", "The spins are turned slightly, with all the electrons free to relax, and the energy is mapped on E = −Σ J e·e over pairs of unit vectors, so a positive J favours parallel spins.", "The response leaves out the U with which the crystal was relaxed.", "The model leaves out anisotropy, which can hold a collinear order against a small gain.", "The Curie–Weiss temperature is much rougher than an ordering temperature, and can have the wrong sign where couplings compete.", "A coupling's neighbours are the number of such pairs that an atom of its first site has, on average.", "An element's sites are numbered as they come in the structure.", "The remaining notes are on the crystal's structure and ground state.", "In our tests on oxides, the gap in r²SCAN with a U missed measured ones by 0.5 eV on average, and was about as often too wide as too narrow.", "r²SCAN+U can choose the wrong magnetic order, or give one to a crystal that really has none."], "caution": "Some of these results are doubtful; see the notes after them.", "structure": {"cell": {"a": 7.689, "b": 10.996, "c": 5.48}, "sites": [["Sr", "2a", 0, 0, 0], ["Sr", "2b", 0.5, 0, 0], ["Sr", "4j", 0, 0.2589, 0.5], ["Fe", "4e", 0.25, 0.25, 0], ["Fe", "4h", 0.2529, 0, 0.5], ["O", "2c", 0.5, 0, 0.5], ["O", "4i", 0, 0.271, 0], ["O", "16r", 0.2237, 0.1196, 0.2628]], "relaxed_in": "r²SCAN+U (U = 2.5 eV on Fe)", "starting_structure": "a measured one from the Crystallography Open Database"}, "values": {"neel_temperature_K": null, "mean_field_temperature_K": null, "curie_weiss_temperature_K": -474, "model_keeps_the_order": false, "magnon_bandwidth_meV": null, "mean_spins_with_what_they_induce_μB": {"Fe1": 4.65, "Fe2": 3.95}, "chief_couplings": [{"pair": "Fe2–Fe2", "distance_Å": 3.8, "neighbours": 1, "spins": "opposed", "J_meV": -132.1}, {"pair": "Fe2–Fe2", "distance_Å": 3.89, "neighbours": 1, "spins": "opposed", "J_meV": -0.02}, {"pair": "Fe1–Fe1", "distance_Å": 3.84, "neighbours": 2, "spins": "opposed", "J_meV": -31.9}, {"pair": "Fe1–Fe1", "distance_Å": 5.5, "neighbours": 2, "spins": "parallel", "J_meV": -5.9}, {"pair": "Fe1–Fe1", "distance_Å": 7.76, "neighbours": 4, "spins": "parallel", "J_meV": -7.6}, {"pair": "Fe1–Fe2", "distance_Å": 3.88, "neighbours": 4, "spins": "parallel", "J_meV": 5.3}, {"pair": "Fe1–Fe2", "distance_Å": 5.45, "neighbours": 4, "spins": "opposed", "J_meV": -2.6}]}, "measured": ["The measured magnetic order is antiferromagnetic, with only the Fe³⁺ sites ordered, at 4 K, by Mössbauer spectroscopy, on a powder (Adler et al., arXiv:cond-mat/0512510, 2005).", "The measured Néel temperature is about 230 K, for the Fe³⁺ sites alone, by magnetic susceptibility, on a single crystal (Adler et al., arXiv:cond-mat/0512510, 2005).", "A real order can be non-collinear, or repeat over a longer distance than any of the few arrangements that are calculated."], "ground_state": {"method": "r²SCAN+U", "program": "dft", "energy_above_hull_meV_per_atom": 0, "magnetic_order": "antiferromagnetic"}, "notes_on_the_results": {"notes": ["In this calculation it is an insulator, with a gap of 0.44 eV. That is judged on a k-mesh, between whose points so narrow a gap may close. The moment on O3 (0.21 μB) counts as induced, and not as a spin. Induced moments are by Hirshfeld's partitioning.", "All of one atom's couplings add up to: Fe1 +54.7, Fe2 +156 meV. In such a sum each counts as positive where it favours this order. The model fades them out between 7 and 14 Å, and each sum is of the faded ones, though the chief couplings are given whole. In the model, parallel spins lie 114 meV per spin above this order, with the structure held.", "Cooled in UppASD, the model ends in a spiral or canted state, 6.7 meV per spin below this order. That gain is 11.4% of the cooled state's energy. In that state the Fe1–Fe2 pairs at 3.88 Å that are parallel in this order have a mean cosine of +0.38, and the Fe1–Fe1 pairs at 7.76 Å that are parallel in this order have a mean cosine of −0.71.", "In a classical Monte Carlo (UppASD) the cooled state orders at 179 K, against 535 K in mean field. Since that state isn't the collinear order that was calculated, neither of its temperatures is given as a value. Couplings from small turns may not hold so far from the calculated order, so they suggest only that turning some spins would lower it.", "The response is on a k-mesh of 90 points, with a smearing of 0.05 eV.", "With the same couplings, quantum spins that all had one S would have mean-field and Curie–Weiss temperatures (S + 1)/S times as large as these classical ones. But the model's moments differ in size, and if the real spins do too, no such factor holds.", "For Cr, Mn, Fe and Ni, r²SCAN's couplings are usually too strong (judging by Alaei et al., arXiv:2504.15764). Classical spins order too low, which partly hides that in the temperature."]}, "run_times": {"this_property": ["r²SCAN single point (38 atoms, 36 k-points, spin-polarised, light settings): 30 s on 16 vCPUs (Intel Xeon).", "r²SCAN single point with exchange couplings (38 atoms, 90 k-points, spin-polarised): 16 min on 16 vCPUs (Intel Xeon).", "UppASD, classical Heisenberg Monte Carlo temperature scan with the model's ground state (8 spins and 792 couplings per cell, supercells of some thousands of spins): 4.7 min on 2 vCPUs (AMD EPYC).", "Together these used 4.7 vCPU-hours."]}}